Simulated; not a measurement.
{"formula": "CaFe3O(PO4)3", "space_group": "P2_1/m", "property": "band gap", "method": {"name": "HSE06, without phonons or spin–orbit coupling", "program": "dft", "known_error": "In our tests on 44 magnetic insulators of 3d metals, HSE06 missed the measured gap, mostly an edge of absorption, by 0.7 eV on average, and was usually too wide."}, "notes": ["The least direct gap is taken within one spin.", "Excitations within a partly filled d shell can absorb light far below this gap.", "Coordinates of k are in the reciprocal axes of the conventional cell.", "The remaining notes are on the crystal's structure and ground state.", "r²SCAN+U can choose the wrong magnetic order, or give one to a crystal that really has none."], "caution": "The crystal's structure or ground state is in some doubt; see the notes after the results.", "structure": {"cell": {"a": 7.563, "b": 6.343, "c": 10.166, "beta": 99.98}, "sites": [["Ca", "2e", 0.3407, 0.25, 0.8043], ["Fe", "2a", 0, 0, 0], ["Fe", "2e", 0.3504, 0.25, 0.2016], ["Fe", "2e", 0.7862, 0.25, 0.436], ["P", "2e", 0.217, 0.25, 0.4895], ["P", "2e", 0.6824, 0.25, 0.1124], ["P", "2e", 0.7359, 0.25, 0.7613], ["O", "2e", 0.0257, 0.25, 0.4085], ["O", "2e", 0.1236, 0.25, 0.093], ["O", "2e", 0.3502, 0.25, 0.3938], ["O", "2e", 0.4928, 0.25, 0.0306], ["O", "2e", 0.6387, 0.25, 0.2562], ["O", "2e", 0.7874, 0.25, 0.6238], ["O", "2e", 0.9132, 0.25, 0.8669], ["O", "4f", 0.211, 0.549, 0.9055], ["O", "4f", 0.2479, 0.0606, 0.5865], ["O", "4f", 0.3797, 0.5616, 0.213]], "relaxed_in": "r²SCAN+U (U = 2.5 eV on Fe)", "starting_structure": "a measured one from the Crystallography Open Database"}, "values": {"band_gap_eV": 3.34, "gap_type": "between opposite spins", "valence_top_at": "zone-boundary point k = (0.5, 0, −0.5)", "conduction_bottom_at": "zone-boundary point k = (0.5, 0, −0.5)", "least_direct_gap_eV": 3.41, "least_direct_gap_at": "zone-boundary point k = (0, 0, 0.5)", "sizes_of_the_largest_moments_within_atomic_spheres_μB": {"Fe": 4.07, "O": 0.12}}, "ground_state": {"method": "r²SCAN+U", "program": "dft", "energy_above_hull_meV_per_atom": 0, "band_gap_eV": 2.34, "magnetic_order": "ferrimagnetic", "kind_of_order_is_decided_in_this_method": false}, "notes_on_the_results": {"notes": ["The valence top is in the majority spin, and the conduction bottom in the other.", "The remaining notes are on the crystal's structure and ground state.", "The magnetic order is undecided, since the lowest states are too close to rank with confidence."]}, "run_times": {"this_property": ["HSE06 single point with band energies (40 atoms, 18 k-points, bands at 4 k-points, spin-polarised): 1.9 min on 16 vCPUs (AMD EPYC)."]}}